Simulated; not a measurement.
{"formula": "RbSmO2", "space_group": "R-3m", "property": "point defect", "of": {"defect": "V on Sm's site"}, "method": {"name": "HSE06 supercell at one k-point, with the atoms held where r²SCAN left them after a search in PBEsol, and corrected for its size", "program": "VASP 6.6.1, with our DFT code for the band gap and the permittivities, and pydefect 0.10.1 for the correction", "known_error": "Twelve levels of V to Ni in five semiconductors, none an oxide or halide, lay 0.2 eV too near the valence band on average and up to 0.75."}, "notes": ["Charges from +3 to −2 were calculated, in a supercell of 48 atoms whose images lie 9.9 Å apart. There, at one mean-value k-point, away from Γ, VASP relaxed 31 defect structures with PBEsol, and then, with r²SCAN, the best at each charge that the defect held. A relaxation stops, often at its first step in the second functional, once it is predicted to gain under 4 meV more in the first or 8 meV in the second, and that gain is counted. One that runs out of steps may have up to 50 meV left. The size correction (after Kumagai and Oba) uses a static permittivity of 10.3 to 19.0 by axis.", "Only the nearest neighbours are listed, so longer bonds may be left out.", "The remaining notes are on the crystal's structure and ground state.", "Sm is calculated as trivalent, with its 4f electrons held in the core, so their moment and levels are left out. Its PAW file is pslibrary's, regenerated with an added f projector that was set by agreement with VASP.", "Sm's empty 4f level may really lie below the conduction band, and narrow the gap.", "The gap in r²SCAN is usually too narrow, unless a real 4f level lies inside it."], "caution": "Some of these results are doubtful; see the notes after them.", "values": {"host_band_gap_eV": 4.93, "stable_charges": [2, 1, 0, -1], "further_charges_may_be_stable": true, "transition_levels": [{"charges": "+2/+1", "above_valence_band_eV": 2.16, "below_conduction_band_eV": 2.77}, {"charges": "+1/0", "above_valence_band_eV": 2.75, "below_conduction_band_eV": 2.18}, {"charges": "0/-1", "above_valence_band_eV": 3.63, "below_conduction_band_eV": 1.3}]}, "structure": {"cell": {"a": 3.582, "c": 19.619}, "sites": [["Rb", "3a", 0, 0, 0], ["Sm", "3b", 0, 0, 0.5], ["O", "6c", 0, 0, 0.2267]], "relaxed_in": "r²SCAN", "starting_structure": "a measured one from the Crystallography Open Database"}, "ground_state": {"method": "r²SCAN", "program": "our DFT code", "energy_above_hull_meV_per_atom": 0, "magnetic_order_without_4f_moments": "none"}, "notes_on_the_results": {"notes": ["VASP then ran HSE06 on six of the defect's structures and on the perfect cell, with the atoms held. Those are the states that were stable in r²SCAN or might become so, with any other spin that lay lowest in PBEsol but that neither of the two could hold, and the hybrid hasn't tested any other charge. The valence-band top is the perfect cell's highest level, moved by r²SCAN's step from its k-point to the true top, and the gap of 4.9 eV is HSE06's by our DFT code. The 4f electrons of Sm are held in the core, so any band edge, level or trapping that they would bring is left out.", "A charge of +3 isn't counted, since in r²SCAN the last carrier at +3 lies on the host, and is repelled by the defect.", "As the Fermi level rises through the gap, the defect's charge seems to go from +3 to +2, then +1, then 0, then −1. (+3/+2) isn't settled, and came out 0.16 eV above the valence-band top and 4.77 eV below the conduction-band bottom. (+2/+1) lies 2.16 eV above the valence-band top and 2.77 eV below the conduction-band bottom. (+1/0) lies 2.75 eV above the valence-band top and 2.18 eV below the conduction-band bottom. (0/−1) lies 3.63 eV above the valence-band top and 1.30 eV below the conduction-band bottom.", "Counting from the valence-band top, the study from r²SCAN's energies, in the same gap, has (+3/+2) at 0.29 eV; (+2/+1) at 2.64 eV; (+1/0) at 3.07 eV; (0/−1) at 3.73 eV. Not all of that study's levels are settled.", "At a charge of +2, it has 5 O at 1.76 to 1.90 Å, where Sm had 6 O at 2.38 Å (of which 1 O is now 3.17 Å away), and lies 0.4 Å off the site. At a charge of +3, with one unpaired electron and 88% of the atoms' spin on two O, it has 6 O at 1.79 to 2.20 Å, where Sm had 6 O at 2.38 Å, and lies 0.3 Å off the site. At a charge of +1, with one unpaired electron and 95% of the atoms' spin on one V, it has 5 O at 1.80 to 2.01 Å, where Sm had 6 O at 2.38 Å (of which 1 O is now 3.09 Å away), and lies 0.3 Å off the site. At a charge of 0, with two unpaired electrons and 99% of the atoms' spin on one V, it has 6 O at 2.13 to 2.22 Å, where Sm had 6 O at 2.38 Å. At a charge of −1, with three unpaired electrons and 99% of the atoms' spin on one V, it has 6 O at 2.31 to 2.34 Å, where Sm had 6 O at 2.38 Å.", "In HSE06 some of the charge is in a band at a charge of −2, so that state is left out.", "At a charge of +3, HSE06 leaves a force of 0.7 eV/Å, net of any in the perfect cell, on an atom, so that state might gain up to some tenths of an eV by relaxing.", "Where V has a partly filled d or f shell, its levels are less sure, since its structures and spins come from semilocal functionals, and a hybrid too can misplace such a shell. That near the valence-band top, and at so high a charge, (+3/+2) may not lie in the gap at all, given the error of the correction for the cell's size.", "HSE06 often makes so wide a gap too narrow, by a few tenths of an eV or, in the widest, by over 2 eV, so levels may lie further from one edge or both than is given, and one just inside the true gap may be missed.", "Another form of this crystal is 1 meV per atom lower, so this one may be unstable to a distortion that this supercell can't hold."]}, "run_times": {"this_property": ["Our DFT code, r²SCAN single point (4 atoms, 196 k-points): 5 s on 4 vCPUs (Intel Xeon).", "Our DFT code, HSE06 single point with band energies (4 atoms, 81 k-points, bands at 3 k-points): 22 s on 16 vCPUs (Intel Xeon).", "Our DFT code, r²SCAN single point with band energies (4 atoms, 256 k-points, bands at 4 k-points): 4 s on 4 vCPUs (Intel Xeon).", "Our DFT code, r²SCAN DFPT Γ-point phonons, permittivity and Born charges with their ground state (4 atoms, 196 k-points, 256-point k-mesh for the field's response in a reduced basis, 672-point k-mesh for the sum of the electric susceptibility): 3.6 min on 4 vCPUs (Intel Xeon).", "pydefect, finite-size charge corrections, 35 runs: 2 to 3 s each on 4 vCPUs (Intel Xeon), summing to 72 s.", "Its runs, timed or not, include those on the perfect crystal, and the semilocal search for the defect's structures."]}}